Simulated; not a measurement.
{"material": "amorphous SiO₂/largely crystalline HfO₂ with an oxide layer of 50% Dy and 50% Zr, at 3.6×10¹⁴ cations/cm²", "family": "thinner and thicker dipole layers between amorphous silica and largely crystalline hafnia", "design": {"dopant": "Dy", "codopant": "Zr", "share": 50, "cations": 4}, "added_cations_1e14_per_cm2": {"Dy": 1.81, "Zr": 1.81}, "method": "Learned potentials made this structure. NEP89 quenched the two films, and PET-MAD relaxed them, and then, with every mass set to 25 u, melted the middle of the stack at 5000 K, held it at 3200 K for 4.5 ps, cooled it to 1400 K in 9 ps and then to 100 K, and relaxed it. r²SCAN in our DFT code at 500 eV (PAW, Γ point, dipole correction) then relaxed it for up to 12 steps, towards 0.12 eV/Å. Atoms tagged 0 stayed where the potentials put them, and those tagged 2 moved as one body. The undoped stacks' and crystalline oxides' values were calculated beforehand in our DFT code, with the same PAW files. A threshold shift is the vacuum step of a blank, which is the same stack with a layer of HfO₂, less this stack's. The learned potential is poor for open 4f shells, so it melted Y in place of Dy, and only the DFT relaxation tells the two apart. There Dy is trivalent, with its 4f electrons held in the core, so their levels are left out of the gap. The blank's layer has as many cations as this one. What HSE06 adds to the blank is taken from a blank with eight. No cell was tested for whether bonds still join the silica to the hafnia.", "check_against_measurements": "At this dose the method failed its check. With La, Al and Y, mean shifts from the blank were 0.165 V off, where predicting no shift gives 0.166, though the three came out in the measured order. From the stack with no layer, which wasn't the check's zero, they were 0.05 V off. The measured values were interpolated or scaled from other doses, and the other elements and quantities are unchecked at this one. Measured with Dy alone, in other stacks: about −0.25 V from a 1 nm cap, of which an unknown share reached the interface (Van Elshocht et al., Journal of Vacuum Science and Technology B 27, 209, 2009). No measured shift was compared for Zr.", "limits": "There is no silicon channel, gate metal or fixed charge, and the layer was put at the interface by hand. The potentials have no explicit long-range electrostatics. PET-MAD's energies favour large dipoles more than r²SCAN's do, so it probably exaggerates differences between layers. The slab's free faces can set its gap. The melt's height is fixed by an assumed volume for each oxide, which the added thickness mostly repeats.", "note": "This is one small glass. Its step scatters from glass to glass by 0.6 to 1.2 V, depending on the layer, so only the mean of many is a prediction. A state's shares are as our DFT code divides it among the atoms, and another division would give other shares.", "caution": "Some of these results are doubtful; see the notes after them.", "zero_of_the_shifts": "The blank only adds HfO₂ to HfO₂, which should shift nothing, yet its vacuum step lies 0.21 ± 0.05 V from that of the stack with no layer, for an unknown cause. So the zero of these shifts is unsure by about that much, and those from the blank were mostly more negative than the measured ones. This layer's mean shift is negative from the blank and positive from the stack with no layer, so the calculation doesn't show which way it moves a threshold.", "threshold_shift_of_all_cells_V": {"mean": -0.064, "standard_error": 0.065, "cells": 128, "mean_from_the_stack_with_no_layer": 0.15}, "r2SCAN": {"vacuum_step_hafnia_less_silica_eV": -1.292, "slab_gap_eV": 4.198, "highest_filled_state_shares": {"O": 0.94, "Si": 0.0, "Hf": 0.06, "Dy": 0.0, "Zr": 0.0}, "lowest_empty_state_shares": {"O": 0.38, "Si": 0.01, "Hf": 0.36, "Dy": 0.01, "Zr": 0.24}, "threshold_shift_V": -0.664, "largest_force_left_eV_per_angstrom": 0.089, "dopants": {"Dy": {"effective_coordination_number": 3.75, "oxygen_bond_angstrom": 2.187, "share_of_its_oxygens_on_Si": 0.62, "share_of_its_oxygens_on_Hf": 0.38}, "Zr": {"effective_coordination_number": 5.01, "oxygen_bond_angstrom": 2.055, "share_of_its_oxygens_on_Si": 0.82, "share_of_its_oxygens_on_Hf": 0.27}}, "Si_O_Si_bridges": 41, "oxygens_on_one_Si": 14, "O_O_bonds": 0}, "structure_from_the_learned_potentials": {"cell_angstrom": [10.5, 10.5, 28.0], "elements": "O O O O O Si O Si O O O O Si O Si O Si O Si O O O O Si O Si Si Si O Si O O O Si O Si Si O Si Si O O Si O O Si O Si O O O O O O O Si Si O O O O Si O O O O O O Si O O Si O O O O Hf O Hf Hf Hf Hf O O O O O O O Hf O O O O O O Hf O Hf Hf O O O O O O Hf O O O O Hf O Hf O O O Hf O Hf O O O O Hf O O O O O Hf Hf Hf O O Hf Hf O O Hf O Hf Hf Hf O O Dy O O O Zr Dy O O Zr", "tags": "11101000101010011001111111101001000111111101001000110011101000000100001011211122222121222121112122121111212211212121222222112212221211111211211211111111111", "positions_angstrom": [[4.019, 1.839, 10.332], [2.902, 8.169, 10.389], [5.292, 7.377, 10.416], [7.817, 4.798, 8.152], [0.662, 4.719, 12.078], [1.522, 1.25, 6.401], [5.402, 3.393, 7.895], [4.64, 0.647, 6.532], [6.238, 6.637, 14.409], [2.52, 8.545, 5.581], [4.097, 4.599, 9.948], [1.077, 5.396, 6.882], [4.243, 0.489, 9.514], [9.558, 6.74, 8.113], [8.636, 4.002, 6.995], [9.612, 1.063, 9.711], [4.416, 8.513, 11.059], [3.071, 0.876, 6.287], [10.462, 2.067, 8.754], [4.653, 8.457, 12.698], [2.046, 9.121, 13.393], [7.515, 6.868, 9.558], [5.915, 3.298, 18.237], [9.681, 5.468, 12.049], [9.935, 2.481, 11.934], [0.732, 10.086, 13.457], [5.642, 8.103, 14.034], [1.106, 8.886, 6.298], [6.212, 5.267, 11.422], [4.436, 5.568, 5.9], [0.708, 10.421, 5.838], [0.751, 3.079, 9.817], [4.964, 9.688, 5.898], [10.241, 6.297, 6.693], [1.336, 2.779, 5.795], [1.373, 0.966, 16.19], [4.636, 4.823, 11.485], [8.127, 0.524, 11.896], [3.688, 2.144, 11.895], [9.542, 0.99, 11.368], [3.647, 5.809, 12.251], [9.253, 5.258, 10.479], [2.011, 4.146, 6.428], [0.304, 0.099, 11.978], [1.316, 8.785, 7.925], [4.153, 4.334, 8.379], [2.144, 2.601, 12.04], [5.995, 3.208, 6.37], [0.04, 7.7, 5.915], [4.352, 5.691, 7.52], [9.938, 9.346, 14.069], [1.409, 0.733, 14.523], [7.597, 3.036, 6.265], [9.241, 5.176, 6.026], [2.812, 10.348, 9.178], [0.795, 3.208, 11.424], [6.678, 6.742, 10.91], [9.753, 3.099, 7.736], [7.48, 7.509, 12.058], [5.626, 4.54, 5.506], [3.855, 8.33, 7.82], [4.02, 8.399, 6.19], [4.667, 7.1, 5.454], [5.421, 1.825, 5.766], [1.115, 1.322, 7.946], [4.961, 9.941, 10.535], [2.792, 3.655, 7.781], [5.012, 0.698, 8.116], [2.661, 8.774, 8.842], [3.067, 4.83, 5.386], [4.67, 3.374, 12.249], [8.626, 5.834, 9.081], [8.946, 6.75, 15.254], [9.153, 0.398, 18.99], [2.124, 2.03, 22.613], [3.942, 5.472, 16.918], [3.832, 9.802, 18.38], [5.889, 8.726, 17.816], [7.374, 8.428, 22.186], [2.122, 5.842, 21.091], [0.374, 8.429, 22.189], [0.374, 3.178, 22.188], [7.374, 6.955, 20.798], [2.834, 0.208, 16.483], [0.373, 9.68, 20.604], [9.255, 3.107, 18.566], [0.374, 1.706, 20.798], [5.625, 7.283, 22.612], [0.374, 4.43, 20.606], [7.479, 5.012, 14.897], [9.122, 9.722, 22.559], [7.331, 1.032, 17.124], [2.182, 5.46, 18.908], [8.738, 1.571, 14.855], [9.123, 2.03, 22.612], [9.022, 5.794, 18.956], [3.874, 8.428, 22.189], [7.373, 1.705, 20.798], [5.703, 2.331, 16.368], [5.623, 5.842, 21.09], [6.234, 3.47, 14.815], [2.269, 2.897, 18.882], [5.607, 5.778, 18.992], [0.384, 5.31, 17.061], [2.123, 7.281, 22.614], [7.2, 5.951, 16.939], [5.622, 0.592, 21.088], [9.123, 7.281, 22.614], [5.454, 0.418, 18.975], [3.471, 7.933, 17.808], [3.871, 4.428, 20.607], [2.122, 6.505, 16.986], [7.373, 9.679, 20.602], [5.365, 6.85, 17.376], [3.872, 9.678, 20.605], [3.9, 2.757, 16.815], [2.121, 9.723, 22.562], [2.123, 0.593, 21.089], [0.374, 6.956, 20.799], [9.124, 0.593, 21.087], [5.623, 2.032, 22.613], [5.623, 4.474, 22.564], [0.784, 2.421, 16.641], [0.103, 0.096, 16.756], [7.373, 3.177, 22.189], [3.874, 1.706, 20.799], [5.289, 0.751, 15.156], [3.873, 6.954, 20.802], [7.371, 4.429, 20.605], [2.12, 4.472, 22.565], [7.603, 4.366, 18.415], [9.124, 5.842, 21.089], [7.289, 10.02, 18.458], [8.24, 3.776, 16.431], [3.964, 0.889, 12.864], [0.141, 9.578, 18.51], [3.878, 4.0, 18.43], [9.123, 4.471, 22.562], [2.019, 10.418, 18.942], [9.146, 1.914, 16.706], [5.624, 9.723, 22.561], [0.662, 3.912, 18.549], [9.395, 6.792, 17.235], [3.874, 3.177, 22.19], [6.936, 9.132, 14.057], [10.185, 6.977, 12.461], [1.97, 6.832, 13.025], [4.552, 8.544, 15.159], [8.745, 8.581, 17.98], [0.65, 7.844, 17.611], [8.662, 7.898, 13.641], [7.129, 0.898, 13.732], [8.607, 5.024, 13.19], [1.98, 6.626, 15.073], [3.619, 10.276, 14.514]]}, "structure_after_r2SCAN": {"cell_angstrom": [10.5, 10.5, 28.0], "elements": "O O O O O Si O Si O O O O Si O Si O Si O Si O O O O Si O Si Si Si O Si O O O Si O Si Si O Si Si O O Si O O Si O Si O O O O O O O Si Si O O O O Si O O O O O O Si O O Si O O O O Hf O Hf Hf Hf Hf O O O O O O O Hf O O O O O O Hf O Hf Hf O O O O O O Hf O O O O Hf O Hf O O O Hf O Hf O O O O Hf O O O O O Hf Hf Hf O O Hf Hf O O Hf O Hf Hf Hf O O Dy O O O Zr Dy O O Zr", "tags": "11101000101010011001111111101001000111111101001000110011101000000100001011211122222121222121112122121111212211212121222222112212221211111211211211111111111", "positions_angstrom": [[3.982, 1.871, 10.272], [2.855, 8.157, 10.373], [5.235, 7.379, 10.295], [7.817, 4.798, 8.152], [0.587, 4.702, 12.071], [1.522, 1.25, 6.401], [5.402, 3.393, 7.895], [4.64, 0.647, 6.532], [5.85, 6.621, 14.436], [2.52, 8.545, 5.581], [4.009, 4.626, 9.927], [1.077, 5.396, 6.882], [4.223, 0.501, 9.495], [9.558, 6.74, 8.113], [8.636, 4.002, 6.995], [9.5, 1.099, 9.63], [4.386, 8.51, 10.991], [3.071, 0.876, 6.287], [10.462, 2.067, 8.754], [4.555, 8.46, 12.61], [2.009, 9.23, 13.173], [7.54, 6.884, 9.587], [5.626, 3.403, 17.978], [9.593, 5.429, 12.014], [9.846, 2.448, 11.892], [0.699, 10.18, 13.26], [5.497, 8.127, 13.948], [1.106, 8.886, 6.298], [6.124, 5.26, 11.361], [4.436, 5.568, 5.9], [0.708, 10.421, 5.838], [0.736, 3.06, 9.823], [4.964, 9.688, 5.898], [10.241, 6.297, 6.693], [1.336, 2.779, 5.795], [1.184, 1.138, 15.934], [4.538, 4.855, 11.454], [8.065, 0.43, 11.837], [3.619, 2.166, 11.829], [9.441, 0.978, 11.273], [3.572, 5.868, 12.193], [9.229, 5.186, 10.436], [2.011, 4.146, 6.428], [0.243, 0.088, 11.764], [1.316, 8.785, 7.925], [4.153, 4.334, 8.379], [2.068, 2.561, 12.023], [5.995, 3.208, 6.37], [0.04, 7.7, 5.915], [4.352, 5.691, 7.52], [9.959, 9.443, 13.951], [1.315, 0.875, 14.273], [7.597, 3.036, 6.265], [9.241, 5.176, 6.026], [2.797, 10.347, 9.175], [0.718, 3.187, 11.429], [6.589, 6.734, 10.856], [9.753, 3.099, 7.736], [7.255, 7.491, 12.088], [5.626, 4.54, 5.506], [3.855, 8.33, 7.82], [4.02, 8.399, 6.19], [4.667, 7.1, 5.454], [5.421, 1.825, 5.766], [1.115, 1.322, 7.946], [4.948, 9.938, 10.49], [2.792, 3.655, 7.781], [5.012, 0.698, 8.116], [2.661, 8.774, 8.842], [3.067, 4.83, 5.386], [4.561, 3.41, 12.199], [8.626, 5.834, 9.081], [8.64, 6.884, 14.947], [8.871, 0.527, 18.624], [1.812, 2.159, 22.272], [3.621, 5.584, 16.565], [3.56, 9.876, 18.102], [5.584, 8.766, 17.623], [7.062, 8.556, 21.845], [1.81, 5.97, 20.75], [0.062, 8.558, 21.848], [0.062, 3.306, 21.847], [7.062, 7.083, 20.457], [2.624, 0.339, 16.265], [0.061, 9.808, 20.263], [8.978, 3.225, 18.275], [0.062, 1.835, 20.458], [5.313, 7.412, 22.271], [0.062, 4.558, 20.265], [7.249, 5.03, 14.654], [8.81, 9.85, 22.218], [7.055, 1.136, 16.871], [1.868, 5.6, 18.581], [8.498, 1.595, 14.645], [8.811, 2.159, 22.271], [8.747, 5.907, 18.648], [3.562, 8.556, 21.848], [7.061, 1.834, 20.457], [5.472, 2.438, 16.125], [5.311, 5.97, 20.749], [6.061, 3.424, 14.47], [1.992, 3.051, 18.55], [5.26, 5.898, 18.615], [0.076, 5.44, 16.714], [1.811, 7.41, 22.274], [6.98, 6.018, 16.676], [5.31, 0.721, 20.747], [8.811, 7.41, 22.273], [5.156, 0.541, 18.634], [3.175, 8.033, 17.471], [3.559, 4.556, 20.266], [1.821, 6.641, 16.688], [7.061, 9.807, 20.261], [5.072, 6.959, 16.926], [3.56, 9.806, 20.264], [3.656, 2.898, 16.474], [1.809, 9.851, 22.222], [1.811, 0.721, 20.748], [0.062, 7.084, 20.458], [8.812, 0.722, 20.746], [5.311, 2.16, 22.272], [5.311, 4.602, 22.224], [0.535, 2.569, 16.356], [-0.085, 0.234, 16.447], [7.061, 3.306, 21.848], [3.562, 1.834, 20.458], [5.125, 0.767, 15.052], [3.561, 7.083, 20.461], [7.059, 4.557, 20.264], [1.808, 4.601, 22.224], [7.312, 4.479, 18.123], [8.812, 5.971, 20.748], [6.985, 10.091, 18.145], [7.913, 3.8, 16.17], [3.988, 0.901, 12.743], [-0.128, 9.699, 18.182], [3.608, 4.154, 18.093], [8.811, 4.6, 22.221], [1.73, 10.534, 18.631], [8.892, 1.944, 16.507], [5.312, 9.852, 22.221], [0.376, 4.051, 18.217], [9.093, 6.908, 16.941], [3.562, 3.306, 21.849], [6.78, 9.167, 13.991], [10.017, 6.98, 12.331], [1.832, 6.941, 12.755], [4.399, 8.602, 15.069], [8.456, 8.712, 17.628], [0.347, 7.963, 17.311], [8.584, 8.136, 13.451], [6.857, 1.049, 13.531], [8.502, 4.905, 13.075], [1.705, 6.844, 14.78], [3.484, 10.328, 14.391]]}, "notes_on_the_results": {"known_limit": "Where our DFT code holds a lanthanide's 4f shell in the core, it uses pslibrary's PAW files with an added f projector. That projector was set by agreement with VASP, so a repeat in VASP isn't wholly independent. "}, "run_times": ["melt and quench of 2 cells with the learned potential PET-MAD, 64 runs (155 atoms): 1,913 to 5,503 s each on 4 vCPUs (AMD EPYC, Intel Xeon).", "r²SCAN relaxation in our DFT code, 128 runs (155 atoms): 96 to 713 s each on 16 vCPUs (AMD EPYC, Intel Xeon).", "HSE06 single point in our DFT code, 4 runs (155 atoms): 552 to 812 s each on 16 vCPUs (AMD EPYC)."]}